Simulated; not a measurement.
{"formula": "LaPuO5", "space_group": "C2/c", "property": "band gap", "method": {"name": "HSE06, without phonons or spin–orbit coupling", "program": "dft", "known_error": "We have no test on such magnets, and in our tests on four magnetic dioxides of actinides HSE06 missed the measured gap by 0.3 eV on average."}, "notes": ["Whether the gap is direct is judged in the zone of the magnetic cell, which is twice as large as the crystal's primitive cell and folds its bands.", "Spin–orbit coupling, which is left out, splits a partly filled f shell, and may change this gap markedly.", "The remaining notes are on the crystal's structure and ground state.", "A partly filled 5f shell has several states in r²SCAN, and a calculation can end in one that is up to 0.1 eV per atom above the lowest, with another gap and another ranking of the magnetic orders.", "r²SCAN puts the filled 5f levels of plutonium too high and the empty ones too low, so the real gap may be much wider than r²SCAN's, as it was by 1.5 to 2 eV in our tests of three dioxides.", "r²SCAN can choose the wrong magnetic order, or give one to a crystal that really has none."], "caution": "The crystal's structure or ground state is in some doubt; see the notes after the results.", "values": {"band_gap_eV": 3.04, "gap_type": "direct", "least_direct_gap_eV": 3.04, "band_gap_with_spin_orbit_eV": null}, "structure": {"cell": {"a": 9.49, "b": 6.689, "c": 8.237, "beta": 115.74}, "sites": [["La", "4e", 0, 0.4549, 0.25], ["Pu", "4a", 0, 0, 0], ["O", "4e", 0, 0.0934, 0.25], ["O", "8f", 0.0048, 0.2935, 0.9681], ["O", "8f", 0.2172, 0.0078, 0.6103]], "relaxed_in": "r²SCAN", "starting_structure": "a calculated one from the Alexandria database"}, "ground_state": {"method": "r²SCAN", "program": "dft", "energy_above_hull_meV_per_atom": 52, "band_gap_eV": 1.75, "band_gap_with_spin_orbit_eV": 1.35, "magnetic_order": "antiferromagnetic"}, "notes_on_the_results": {"notes": ["HSE06 with spin–orbit coupling isn't set up here for magnets. The change that the coupling makes in r²SCAN would leave a gap of 2.65 eV, but what it does to this partly filled shell there needn't hold in HSE06.", "The remaining notes are on the crystal's structure and ground state.", "The ground state's moments on plutonium are the spins alone, without the orbital moments that spin–orbit coupling brings. The real moments on plutonium, and their order, may be quite different, or they may vanish."]}, "run_times": {"this_property": ["HSE06 single point with band energies, 2 runs (28 atoms, 18 k-points, bands at 7 k-points, spin-polarised): 22 to 31 min each on 16 vCPUs (AMD EPYC).", "PBEsol+U single point, 2 runs (28 atoms, 8 k-points, spin-polarised): 43 to 61 s each on 4 vCPUs (Intel Xeon).", "PBEsol+U search for the lowest filling of the orbitals (28 atoms, 8 k-points, spin-polarised, light settings): 2.1 min on 4 vCPUs (Intel Xeon).", "Together these used 14 vCPU-hours."]}}